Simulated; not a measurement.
{"formula": "ScRh2Al", "space_group": "Fm-3m", "property": "electron–phonon coupling and superconductivity", "method": {"name": "Harmonic phonons and their coupling to the electrons by linear response in r²SCAN, without spin–orbit coupling, and then the isotropic Eliashberg equations, with an assumed μ* of 0.13, the conventional value (arXiv:cond-mat/9604124), which we take at the phonons' root mean square energy", "program": "dft", "known_error": "In our tests on 39 superconductors it gave 0.3 to 5.5 times the measured transition temperature, and typically 1.3 times, on 20 its λ was typically 1.5 times the value inferred from experiment, and a few metals that hardly superconduct, or don't, got transitions of up to 12 K."}, "notes": ["The mesh of phonons stands for a supercell 13 Å wide. The electrons' smearing of 0.4 eV, with which the phonons were calculated, can hide a weak charge-density wave. For the sums over the Fermi surface, the phonons and their coupling were interpolated onto a much denser mesh.", "A transition temperature of zero means that none was found down to 0.1 K."], "caution": "Some of these results are doubtful; see the notes after them.", "values": {"electron_phonon_coupling_lambda": 0.05, "lambda_by_the_element_that_moves": {"Sc": 0.01, "Rh": 0.03, "Al": 0.01}, "three_lowest_branches_share_of_lambda_percent": 36, "most_strongly_coupled_share_of_the_zone_that_gives_half_of_lambda_percent": 24, "superconducting_temperature_K": 0.0, "superconducting_temperature_at_other_mu_star_K": {"0.10": 0, "0.16": 0}, "superconducting_temperature_anisotropic_K": 0.0, "sommerfeld_coefficient_with_phonon_enhancement_mJ_per_K2_per_mol_of_formula_units": 1.1, "states_of_both_spins_at_fermi_level_per_eV_per_atom": 0.11, "plasma_energy_eV": 2.8, "root_mean_square_fermi_speed_1e6_m_per_s": 0.63, "coupling_weighted_logarithmic_mean_phonon_energy_meV": 22, "coupling_weighted_root_mean_square_phonon_energy_meV": 28, "lambda_times_mean_square_phonon_energy_meV2": 40, "phonon_energy_below_which_half_of_lambda_lies_meV": 22, "highest_phonon_energy_meV": 48}, "structure": {"cell": {"a": 6.184}, "sites": [["Sc", "4a", 0, 0, 0], ["Rh", "8c", 0.25, 0.25, 0.25], ["Al", "4b", 0.5, 0.5, 0.5]], "relaxed_in": "r²SCAN", "starting_structure": "a calculated one from the Open Quantum Materials Database"}, "ground_state": {"method": "r²SCAN", "program": "dft", "energy_above_hull_meV_per_atom": 0, "magnetic_order": "none"}, "notes_on_the_results": {"notes": ["With an eighth of the points on the mesh for the Fermi surface, λ comes out 1% lower. The full mesh's density of states is within 3% of the converged one. The phonons' own mesh wasn't refined. The phonons were calculated directly at none of the wavevectors that would double the primitive cell, so an instability there could be missed."]}, "run_times": {"this_property": ["r²SCAN single point (4 atoms, 6×6×6 k-mesh): 4 s on 4 vCPUs (Intel Xeon).", "r²SCAN relaxation, 2 runs (4 atoms, 4 steps): 9 s (15×15×15 k-mesh) and 12 s (9×9×9 k-mesh) on 4 vCPUs (Intel Xeon).", "r²SCAN DFPT electron–phonon coupling with its ground state, Boltzmann resistivity and Eliashberg equations (4 atoms, 9×9×9 k-mesh, 3×3×3 q-mesh, 22×22×22 fine k- and q-mesh): 9.2 min on 16 vCPUs (Intel Xeon).", "Together these used 2.5 vCPU-hours."]}}